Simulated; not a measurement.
{"formula": "TlCrTe2", "space_group": "P-3m1", "property": "surface energy and work function", "of": {"face": "(1 0 -1 0)", "termination": "Te, with TlCr at 1.18 Å beneath it as cut"}, "method": {"name": "r²SCAN+rVV10 on a slab", "program": "dft", "known_error": "In our r²SCAN tests on four faces of Fe and Ni, work functions were 0.25 to 1.0 eV too low, and Fe's mean surface energy matched measurement; other magnets' are untested."}, "notes": ["The slab was started in the crystal's magnetic order, and no other was tried at the face.", "The surface stress is rough: in our test on one face of a metal, it went from 0.8 to 1.9 N/m with the mesh and the thickness.", "The moments are sizes, for each element's outermost atoms, however deep those lie. Each is within a sphere whose radius is about 0.4 of its atom's shortest bond, so a change in that bond at the face changes the value by that alone.", "The slab is bare and stoichiometric. A learned potential (PET-OMat) chose its cut and starting positions, from which r²SCAN+rVV10 relaxed it. A reconstruction may have been missed, and no other thickness was tried.", "The values leave out spin–orbit coupling.", "The remaining notes are on the crystal's structure and ground state.", "r²SCAN+rVV10 can give a metal moments that are too large, or that the real one lacks, and can choose the wrong order."], "caution": "The crystal's structure or ground state is in some doubt; see the notes after the results.", "structure": {"cell": {"a": 4.078, "c": 7.891}, "sites": [["Tl", "1a", 0, 0, 0], ["Cr", "1b", 0, 0, 0.5], ["Te", "2d", "1/3", "2/3", 0.3153]], "relaxed_in": "r²SCAN+rVV10", "starting_structure": "a calculated one from the Materials Project", "slab": {"atoms": 48, "thickness_A": 10.6, "surface_cell": {"a": 4.08, "b": 31.56, "gamma": 90.0}}}, "values": {"surface_energy_J_per_m2": 0.53, "work_function_eV": 4.84, "tensile_surface_stress_averaged_over_directions_N_per_m": 0.4, "outer_atoms_move_out_from_slab_middle_A": {"Te": 0.04}, "moment_within_spheres_of_topmost_atoms_μB": {"Cr": 3.3}, "their_moment_within_spheres_in_the_crystal_μB": {"Cr": 3.25}}, "ground_state": {"method": "r²SCAN+rVV10", "program": "dft", "energy_above_hull_meV_per_atom": 0, "magnetic_order": "antiferromagnetic", "kind_of_order_is_decided_in_this_method": false}, "notes_on_the_results": {"notes": ["The cut breaks 6.2 Cr–Te (2.77 Å) and 6.2 Tl–Te (3.42 to 3.43 Å) bonds per nm², for the two new faces together.", "The remaining notes are on the crystal's structure and ground state.", "The magnetic order is undecided, since the lowest states are too close to rank with confidence."]}, "run_times": {"this_property": ["The learned potential PET-OMat, first guess at the structure, which DFT may not use (16 atoms): 10 s on 4 vCPUs (Intel Xeon).", "The learned potential PET-OMat, screening and relaxations of candidate slabs, 3 runs (at most 96 atoms): from 51 s (1 face) to 3.9 min (13 faces) on 16 vCPUs (AMD EPYC), summing to 6.1 min.", "r²SCAN+rVV10 relaxation in a fixed cell, 4 runs (spin-polarised, cell with vacuum): from 2.2 min (48 atoms, 18 k-points, 5 steps) to 8.9 min (64 atoms, 18 k-points, 5 steps) on 16 vCPUs (AMD EPYC), summing to 18 min.", "r²SCAN+rVV10 single point, 7 runs (spin-polarised): from 81 s (32 atoms, 336 k-points) to 7.0 min (64 atoms, 28 k-points, cell with vacuum) on 16 vCPUs (AMD EPYC), summing to 18 min.", "Together these used 11 vCPU-hours.", "These runs were for 4 cuts of its faces together."]}}